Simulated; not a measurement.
{"formula": "Ca2MnWO6", "space_group": "R3", "property": "refractive index and optical absorption", "method": {"name": "r²SCAN+U by independent particles, moved to HSE06's gap, without excitons, local fields, phonons or spin–orbit coupling", "program": "dft", "known_error": "We have no test on magnets, and in our tests on 54 other crystals with direct gaps over 1.2 eV, it missed the refractive index measured below the gap by 3% on average."}, "notes": ["In a magnet one shift for all transitions is crude, and those within an ion's own shell, which colour many such crystals, are missing. If p, d or f levels of W form a band edge, spin–orbit coupling mixes them, which can brighten a weak or forbidden transition, though not one that parity forbids.", "Spin–orbit coupling, which is left out, narrows the band gap by an estimated 0.12 eV, and may move the onsets by as much.", "The onsets share the error of HSE06's gap. In our tests on 44 magnetic insulators of 3d metals, HSE06 missed the measured gap, mostly an edge of absorption, by 0.7 eV on average, and was usually too wide.", "The remaining notes are on the crystal's structure and ground state.", "In our tests on oxides of divalent Mn or Ni, the gap in r²SCAN with a U was mostly too narrow, by up to 1.8 eV.", "With spin–orbit coupling a gap in r²SCAN+U is usually too narrow, so it needn't be nearer the real one than the gap without.", "r²SCAN+U can choose the wrong magnetic order, or give one to a crystal that really has none."], "caution": "Some of these results are doubtful; see the notes after them.", "structure": {"cell": {"a": 5.558, "c": 13.85}, "sites": [["Ca", "3a", 0, 0, 0], ["Ca", "3a", 0, 0, 0.4999], ["Mn", "3a", 0, 0, 0.2327], ["W", "3a", 0, 0, 0.7256], ["O", "9b", 0.0129, 0.418, 0.4625], ["O", "9b", 0.0888, 0.7211, 0.3035]], "relaxed_in": "r²SCAN+U (U = 1.7 eV on Mn and 3 eV on W)", "starting_structure": "a calculated one from the Materials Project"}, "values": {"refractive_index_at_long_wavelengths": 2.12, "electronic_permittivity": 4.49, "refractive_index_at_589_nm": 2.21, "refractive_index_at_589_nm_by_polarisation": {"across c": 2.22, "along c": 2.19}, "birefringence_at_long_wavelengths": 0.03, "birefringence_at_589_nm": 0.033, "abbe_number": 14, "onset_of_direct_absorption_at_1_per_μm_eV": 3.34, "onset_above_band_gap_eV": 0.05, "onset_of_direct_absorption_at_10_per_μm_eV": 3.44, "direct_absorption_at_589_nm_per_μm": 0, "efficiency_of_an_ideal_solar_cell_0.5_μm_thick_by_direct_absorption_percent": 2.0}, "ground_state": {"method": "r²SCAN+U", "program": "dft", "energy_above_hull_meV_per_atom": 25, "magnetic_order": "antiferromagnetic"}, "notes_on_the_results": {"notes": ["Every transition is moved up by 0.82 eV, which makes the least direct gap 3.34 eV, as in HSE06. The band gap in HSE06 is 3.29 eV, and without phonons nothing is absorbed between the two.", "The transition across r²SCAN+U's least direct gap is weak: its Kane energy 2|p|²/m is 0.10 eV, as a mean over polarisations (0.14 across c and 0.00 along c). The first transition at that point whose mean Kane energy is 1 eV or more lies 2.40 eV higher. But absorption is strong just above that gap, so the transition across the least direct gap doesn't describe the edge.", "Up to 10 eV, the mean ε₂, smoothed by 0.1 eV, has peaks of 4.1 at 3.7 eV, 2.1 at 4.9 eV, 6.5 at 6.0 eV and 4.9 at 9.5 eV.", "The order of its spins splits polarisations that the given structure makes alike, so the spread of the onsets is unsure, and the birefringence may owe something to that order.", "The remaining notes are on the crystal's structure and ground state.", "The crystal lies 25 meV per atom above another structure of this formula, one from the Materials Project in space group P2_1/c."]}, "run_times": {"this_property": ["HSE06 single point with band energies (20 atoms, 32 k-points, bands at 2 k-points, spin-polarised): 82 s on 16 vCPUs (AMD EPYC).", "r²SCAN+U single point with independent-particle optics, 2 runs (20 atoms, 200 k-points, spin-polarised): 2.3 min (1 k-point for the optics, 71 empty bands) and 17 min (96 empty bands, k·p interpolation between the k-points) on 16 vCPUs (AMD EPYC).", "Together these used 5.5 vCPU-hours."]}}